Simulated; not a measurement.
{"formula": "C12H36Br8N6O2Pd3", "space_group": "P-1", "property": "Bader charges", "method": {"name": "r²SCAN+rVV10, with Bader's analysis of the density", "program": "our DFT code", "known_error": "In our tests on over 100 crystals, our DFT code's and VASP's mean charges of an element differed by 0.01 e in the median, and by about 0.3 e at most, in perchlorates, where our DFT code's match a calculation with all the electrons."}, "notes": ["Sites are numbered by element in the order of the structure's list, and are given only where an element's atoms differ by 0.05 e or more.", "A Bader charge is not an oxidation state: in a salt it's usually smaller, and in an alloy it also counts how the atoms share the space.", "Our own script averages the atoms' charges, and gives any maximum of the density on a bond between two like atoms of a non-metal or metalloid to those atoms."], "caution": "The crystal's structure or ground state is in some doubt; see the notes after the results.", "structure": {"cell": {"a": 8.783, "b": 8.847, "c": 11.446, "alpha": 69.16, "beta": 75.57, "gamma": 60.2}, "sites": [["N", "2i", 0.123, 0.526, 0.6963], ["N", "2i", 0.3107, 0.9231, 0.6643], ["N", "2i", 0.4703, 0.3231, 0.8119], ["H", "2i", 0.0435, 0.7076, 0.4158], ["H", "2i", 0.0652, 0.334, 0.1797], ["H", "2i", 0.0355, 0.8724, 0.6495], ["H", "2i", 0.0391, 0.8757, 0.8018], ["H", "2i", 0.0591, 0.4469, 0.7246], ["H", "2i", 0.0767, 0.619, 0.6128], ["H", "2i", 0.116, 0.8306, 0.4204], ["H", "2i", 0.1173, 0.5713, 0.9809], ["H", "2i", 0.1644, 0.3748, 0.9424], ["H", "2i", 0.2163, 1.0216, 0.6032], ["H", "2i", 0.2932, 0.9714, 0.739], ["H", "2i", 0.356, 0.6879, 0.6302], ["H", "2i", 0.3446, 0.704, 0.8944], ["H", "2i", 0.4255, 0.393, 0.9761], ["H", "2i", 0.4053, 0.6872, 0.2144], ["H", "2i", 0.4332, 0.9027, 0.6188], ["H", "2i", 0.4641, 0.4071, 0.1982], ["H", "2i", 0.4894, 0.1984, 0.8707], ["Pd", "1a", 0, 0, 0], ["Pd", "2i", 0.3769, 0.3382, 0.6586], ["C", "2i", 0.0759, 0.6231, 0.7921], ["C", "2i", 0.1024, 0.793, 0.7353], ["C", "2i", 0.1766, 0.5009, 0.9076], ["C", "2i", 0.2958, 0.7489, 0.7084], ["C", "2i", 0.3704, 0.4577, 0.8849], ["C", "2i", 0.3957, 0.6283, 0.8242], ["O", "2i", 0.0171, 0.8013, 0.4535], ["Br", "2i", 0.1257, 0.7151, 0.1649], ["Br", "2i", 0.2831, 0.0133, 0.9466], ["Br", "2i", 0.2797, 0.349, 0.4709], ["Br", "2i", 0.3395, 0.9242, 0.3645]], "relaxed_in": "r²SCAN+rVV10", "starting_structure": "a measured one from the Crystallography Open Database"}, "values": {"mean_charges_e": {"N": -1.09, "H": 0.27, "Pd": 0.54, "C": 0.16, "O": -1.22, "Br": -0.51}, "charges_of_unlike_sites_e": {"N1": -1.08, "N2": -1.12, "N3": -1.06, "H1": 0.59, "H2": 0.04, "H3": 0.04, "H4": 0.04, "H5": 0.43, "H6": 0.47, "H7": 0.59, "H8": 0.04, "H9": 0.04, "H10": 0.51, "H11": 0.46, "H12": 0.07, "H13": 0.04, "H14": 0.04, "H15": 0.43, "H16": 0.47, "H17": 0.04, "H18": 0.43, "Pd1": 0.44, "Pd2": 0.59, "C1": 0.34, "C2": 0.0, "C3": -0.01, "C4": 0.29, "C5": 0.34, "C6": -0.02}, "mean_basin_volumes_Å3": {"N": 11.6, "H": 4.5, "Pd": 20.6, "C": 7.3, "O": 17.2, "Br": 36.3}}, "ground_state": {"method": "r²SCAN+rVV10", "program": "our DFT code", "energy_above_hull_meV_per_atom": 95, "magnetic_order": "none"}, "notes_on_the_results": {"notes": ["The remaining notes are on the crystal's structure and ground state.", "In our tests on crystals of molecules, so narrow a gap in r²SCAN+rVV10 was typically 25 to 40% narrower than HSE06's."]}, "run_times": {"this_property": ["Our DFT code, r²SCAN+rVV10 single point with Bader charges (67 atoms, 75 k-points): 57 s on 16 vCPUs (Intel Xeon)."]}}